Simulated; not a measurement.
{"formula": "RbClO2", "space_group": "Cmcm", "property": "Bader charges", "method": {"name": "r²SCAN, with Bader's analysis of the density", "program": "our DFT code", "known_error": "In our tests on over 100 crystals, our DFT code's and VASP's mean charges of an element differed by 0.01 e in the median, and by about 0.3 e at most, in perchlorates, where our DFT code's match a calculation with all the electrons."}, "notes": ["A Bader charge is not an oxidation state: in a salt it's usually smaller, and in an alloy it also counts how the atoms share the space.", "Our own script averages the atoms' charges, and gives any maximum of the density on a bond between two like atoms of a non-metal or metalloid to those atoms.", "The remaining notes are on the crystal's structure and ground state.", "The gap in r²SCAN is typically 20 to 30% too narrow, by our tests."], "values": {"mean_charges_e": {"Rb": 0.89, "Cl": 0.93, "O": -0.91}, "mean_basin_volumes_Å3": {"Rb": 26.3, "Cl": 20.8, "O": 16.5}}, "structure": {"cell": {"a": 6.351, "b": 6.46, "c": 7.811}, "sites": [["Rb", "4a", 0, 0, 0], ["Cl", "4c", 0, 0.4664, 0.25], ["O", "8g", 0.2011, 0.3242, 0.25]], "relaxed_in": "r²SCAN", "starting_structure": "a calculated one from the Materials Project"}, "ground_state": {"method": "r²SCAN", "program": "our DFT code", "energy_above_hull_meV_per_atom": 357, "magnetic_order": "none"}, "run_times": {"this_property": ["Our DFT code, r²SCAN single point with Bader charges (8 atoms, 240 k-points): 10 s on 4 vCPUs (Intel Xeon)."]}}